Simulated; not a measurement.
{"formula": "HfRh4Zn2Ga", "space_group": "P4/mmm", "property": "plasma frequency and Fermi velocity", "method": {"name": "r²SCAN", "program": "The DFT code and BoltzTraP2 26.3.1", "known_error": "In our tests on 28 metals, its plasma frequencies missed the measured ones by 13% in the median and were mostly too high, most of all in the magnets Fe and FeSn, at 1.7 and 2.6 times the measured."}, "notes": ["BoltzTraP2 interpolated the bands from 180 irreducible k-points. The sums over the Fermi surface are at 300 K, without spin–orbit coupling. The plasma frequency is Drude's, unscreened. All electrons are taken to have one mean free path λ, which isn't calculated. Correlations that make electrons heavier are left out."], "structure": {"cell": {"a": 4.292, "c": 6.166}, "sites": [["Hf", "1a", 0, 0, 0], ["Rh", "4i", 0, 0.5, 0.262], ["Zn", "1b", 0, 0, 0.5], ["Zn", "1c", 0.5, 0.5, 0], ["Ga", "1d", 0.5, 0.5, 0.5]], "relaxed_in": "r²SCAN", "starting_structure": "a calculated one from the Open Quantum Materials Database"}, "values": {"plasma_frequency_eV": 3.88, "rms_fermi_velocity_1e5_m_per_s": 6.26, "resistivity_times_mean_free_path_1e-16_ohm_m2": 23.7, "lowest_plasma_frequency_eV": 3.82, "highest_plasma_frequency_eV": 4.0, "resistivity_times_mean_free_path_along_best_axis_1e-16_ohm_m2": 22.4, "resistivity_times_mean_free_path_along_worst_axis_1e-16_ohm_m2": 24.3}, "ground_state": {"method": "r²SCAN", "program": "dft", "energy_above_hull_meV_per_atom": 0, "magnetic_order": "none"}, "notes_on_the_results": {"notes": ["The plasma frequency is 3.82 eV in the ab plane and 4.00 along c, with a root mean square of 3.88. On their own k-mesh, these sums have 0.21 states per eV and atom at the Fermi level.", "The resistivity times λ is 24.3 × 10⁻¹⁶ Ω m² in the ab plane and 22.4 along c, with a harmonic mean of 23.7."]}, "run_times": {"this_property": ["r²SCAN single point with band energies, 2 runs (8 atoms, 392 k-points): 12 s (bands at 75 k-points) and 15 s (bands at 180 k-points) on 4 vCPUs (AMD EPYC).", "r²SCAN single point with band energies (8 atoms, 392 k-points, bands at 320 k-points): 11 s on 16 vCPUs (AMD EPYC).", "BoltzTraP2, band interpolation and Boltzmann transport, 2 runs (8 atoms, 7 bands): 8 s (180 irreducible k-points) and 11 s (75 irreducible k-points) on 4 vCPUs (AMD EPYC).", "Together these used 6.0 vCPU-minutes."]}}